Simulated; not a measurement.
{"formula": "AgAuCd2", "space_group": "Fm-3m", "property": "relaxed structure and formation energy", "method": {"name": "r²SCAN", "program": "dft", "known_error": "On alloys and other crystals with few anions or none in our tests, it missed measured formation enthalpies by 0.05 eV per atom and volumes by 1.5% on average. Its competing phases and elements may have used one too. Put on one zero, their energies agreed within 0.13 meV per atom in nine of ten, but about one magnetic run in fifty ended in another state."}, "notes": ["A learned potential took the relaxation's first steps, and DFT finished it. No distortion of lower symmetry was looked for, except any that an order of spins or orbitals brings, so the crystal may be unstable against one.", "The values with spin–orbit coupling rest on a further run, with no atom moved. All the others leave it out.", "The hull is built from a list of measured and predicted phases of these elements, in the same method. Most of those were relaxed by a learned potential and then loosely by DFT, which in a few left the potential's cell as it was.", "In our tests the cohesive energies of 22 transition metals missed by 0.4 eV per atom on average, and a compound carries its elements' errors in proportion.", "The states at the Fermi level are averaged over about 0.1 eV.", "The formation energy is relative to fcc Ag, fcc Au and hcp Cd."], "structure": {"cell": {"a": 6.691}, "sites": [["Ag", "4a", 0, 0, 0], ["Au", "4b", 0.5, 0.5, 0.5], ["Cd", "8c", 0.25, 0.25, 0.25]], "relaxed_in": "r²SCAN", "before_relaxation": {"source": "a measured one from the Crystallography Open Database", "space_group": "Fm-3m", "cell": {"a": 6.646}, "sites": [["Ag", "4a", 0, 0, 0], ["Au", "4b", 0.5, 0.5, 0.5], ["Cd", "8c", 0.25, 0.25, 0.25]]}}, "values": {"formation_energy_eV_per_atom": -0.16, "energy_above_hull_meV_per_atom": 3, "cohesive_energy_eV_per_atom": 2.27, "band_gap_eV": 0.0, "states_at_fermi_level_per_eV_per_atom": 0.24, "unenhanced_sommerfeld_coefficient_mJ_per_K2_per_mol_of_atoms": 0.57, "density_g_per_cm3": 11.75, "volume_Å3_per_atom": 18.72, "magnetic_order": "none", "formation_energy_with_spin_orbit_eV_per_atom": -0.16, "band_gap_with_spin_orbit_eV": 0.0, "states_at_fermi_level_with_spin_orbit_per_eV_per_atom": 0.25, "dimensions_of_bonding": 3, "is_polar": false, "nearest_neighbours_Å": {"Ag–Cd": 2.9, "Au–Cd": 2.9}, "neighbours": {"Ag": "8 Cd at 2.90 Å and 6 Au at 3.35 Å", "Au": "8 Cd at 2.90 Å and 6 Ag at 3.35 Å", "Cd": "4 Ag at 2.90 Å, 4 Au at 2.90 Å and 6 Cd at 3.35 Å"}, "lowest_mixture_of_other_formulas": [{"formula": "AgAu2Cd4", "space_group": "R-3m", "share_of_atoms": 0.778, "formation_energy_eV_per_atom": -0.184, "structure_is_from": "Alexandria"}, {"formula": "Ag3Cd", "space_group": "Pm-3m", "share_of_atoms": 0.111, "formation_energy_eV_per_atom": -0.054, "structure_is_from": "the Materials Project"}, {"formula": "Ag2AuCd", "space_group": "P4/mmm", "share_of_atoms": 0.111, "formation_energy_eV_per_atom": -0.124, "structure_is_from": "OQMD"}], "energy_above_that_mixture_meV_per_atom": 3}, "measured": ["Measured at an unlisted temperature: a = 6.646 Å (Muldawer, Acta Crystallographica 20, 594, 1966; COD 2310024). The relaxed volume is 2.0% larger.", "Measured: volume 18.35 Å³/atom (diffraction)."], "notes_on_the_results": {"notes": ["Another structure of this formula, one from OQMD in space group Pmmn, lies 4 meV per atom below the crystal, which counts as a tie, and has nearly the same volume.", "The relaxed crystal is itself among the listed phases, one from the Materials Project, and the Materials Project or the COD lists a sample in its space group.", "No lower state came from starting with parallel spins."]}, "run_times": {"relaxation_and_ground_state": ["The learned potential PET-MAD, first guess at the structure, which DFT may not use (4 atoms): 14 s on 4 vCPUs (AMD EPYC).", "r²SCAN single point, 4 runs (4 atoms): from 4 s (432 k-points, light settings) to 5 s (432 k-points, spin-polarised, light settings) on 4 vCPUs (AMD EPYC), summing to 19 s.", "r²SCAN relaxation, 2 runs (4 atoms, 4 steps): 6 s (8×8×8 k-mesh) and 8 s (14×14×14 k-mesh) on 4 vCPUs (AMD EPYC).", "r²SCAN single point with band energies (4 atoms, 9×9×9 k-mesh, bands at 108 k-points): 8 s on 4 vCPUs (AMD EPYC).", "r²SCAN single point with density of states (4 atoms, 12×12×12 k-mesh): 8 s on 4 vCPUs (AMD EPYC).", "r²SCAN+SOC single point with density of states (4 atoms, 12×12×12 k-mesh): 10 s on 16 vCPUs (AMD EPYC).", "Together these used 6.9 vCPU-minutes."]}}